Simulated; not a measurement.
{"step": "SiI2* → SiI* + I*", "face": "NbSi₂(10-12)", "about": "Part of a network of reactions for the thermal atomic layer deposition of NbSi2 on itself. The slab was cut from the crystal at rev-vdW-DF2's lattice (a = 4.810, c = 6.607 Å), and is 7.6 Å thick, with its lowest 52% of atoms held and Si outermost. In rev-vdW-DF2 it had the lowest surface energy, by only 1 to 3%, of 24 endings of 6 low-index faces that aren't polar, each in its smallest cell, at chemical potentials midway between those of the film's equilibria with its two neighbouring solids. In rev-vdW-DF2's tests of this slab with Cl, CO and an adatom, a finer k-mesh than the energies' moved an energy of adsorption by up to 0.006 eV (0.5%), a wider cell (where the site was the same) by 0.01 eV (1.0%), and more held layers by 0.03 eV (2.5%), where the percentages are of those energies' mean size.", "method": "Plane-wave PAW DFT in our DFT code. rev-vdW-DF2 made the structures and vibrations, from starts that learned potentials proposed, and r²SCAN+rVV10, optB88-vdW and RPBE are single points on those structures. optB88-vdW is close kin to rev-vdW-DF2, so their agreement shows little, and RPBE has no dispersion, so it binds large fragments too weakly. A star marks what is adsorbed. Each fragment is alone in its cell on a clean face, where a film that grows is crowded and rough. Energies are electronic, with no zero-point energy unless they say so. The slab is Nb27Si60, with its lowest 45 atoms held, in a cell of 1.53 nm² by 25 Å, with a dipole correction. Its k-mesh is 2×2 shifted for structures and 3×3 shifted for energies, which are extrapolated from a Gaussian smearing of 0.2 eV. Each energy had a search for lower electronic states. rev-vdW-DF2's also tested for a magnet, and the other methods have spin only where it found one. Wavenumbers are with the slab held still, so by the reduced mass the stretch of a bond to one of its atoms is too low, by up to about half where that atom is much the lighter. Reactants and products are each at their lowest found, and apart, from runs that aren't among those timed here. Free molecules and solids were relaxed in rev-vdW-DF2 too, in cells and meshes of their own, and each method has one cutoff for them and the slab. Atoms count as bonded within 1.22 times the sum of their covalent radii plus 0.1 Å, and hollows of different stacking aren't told apart.", "search": "The learned potential PET-MAD began 18 scans and 40 guesses with the bonds half made, and refined the lowest, which it also tried at 24 other places. Another learned potential climbed from 32 copies of the lowest tops. DFT tried 2 of the lowest paths, and a lower one may exist. Moves between sites and conformers are taken to be faster than the step. One calculator jumped between all these structures, which is the likely cause of any warning on its trajectory's energy.", "known_errors": ["Against 15 barriers of small molecules on Ru, Rh, Ir and NiAl, derived from measurements (three are those of functionals that match molecular beams, one of them RPBE), the mean absolute error was 0.41 eV (46% of the mean size) in rev-vdW-DF2, 0.50 (55%) in r²SCAN+rVV10, 0.35 (39%) in optB88-vdW and 0.16 (18%) in RPBE. On average rev-vdW-DF2 put the 7 from the gas 0.56 eV (77%) too low, the 5 splittings on the surface 0.29 eV (31%) too low and the 3 recombinations 0.28 eV (22%) too high. In rev-vdW-DF2, 29 differences between them of over 0.2 eV (0.87 on average) were 58% off, and 86% had the right sign. So rev-vdW-DF2 missed our pass mark (0.2 eV and 25%, with differences under 50% off and 85% right in sign). RPBE met it. Trends between faces are barely tested. No measured case had a halogen, a precursor or a large ligand, or was on Mo or a silicide.", "A random 162 steps were searched again on PET-MAD alone, about three times as hard and from another seed. In rev-vdW-DF2 its top was over 0.1 eV lower (about 14% of a typical barrier) in 24, and that much higher in 11. Only 10 of the lower ones were converged saddles that lead to the products, and those were at most 0.5 eV lower.", "As a test of the program alone, VASP made r²SCAN+rVV10 single points on the same structures for 1099 steps of smaller fragments without spin. Its barriers differed from our DFT code's by a mean 0.004 eV (0.6% of their mean size), and by at most 0.03."], "outcome": "The top is a saddle that was converged on DFT's forces, with a negative curvature along its mode. DFT relaxations from its two sides gave the structures before and after it. Those could stop at 0.05 eV/Å, so either may be a shelf and no true minimum.", "top_above_the_reactants_eV": {"rev-vdW-DF2": 0.07, "r²SCAN+rVV10": 0.26, "optB88-vdW": 0.03, "RPBE": 0.05, "range": "0.23 eV, 224% of their mean size (0.23 eV without RPBE)"}, "top_above_the_free_molecule_eV": {"rev-vdW-DF2": -2.35, "r²SCAN+rVV10": -2.6, "optB88-vdW": -2.26, "RPBE": -1.41, "range": "1.19 eV, 55% of their mean size (0.34 eV without RPBE)", "signs": "agree"}, "reaction_energy_eV": {"rev-vdW-DF2": -0.95, "r²SCAN+rVV10": -0.89, "optB88-vdW": -0.92, "RPBE": -0.94, "range": "0.06 eV, 6% of their mean size (0.06 eV without RPBE)", "signs": "agree"}, "rates": {"about": "By transition-state theory, at kT/h over the highest in free energy of the top and the two sides, with no tunnelling, diffusion or count of equivalent paths. Where two fragments meet, a constant is per site, and is to be multiplied by both coverages. The adsorbate's atoms vibrate harmonically on a rigid slab, with imaginary modes and those under 50 cm⁻¹ raised to that, which understates the entropy of what is loosely bound.", "°C": [200, 300, 400], "forward": {"rev-vdW-DF2_zero_point_change_to_the_top_eV": -0.01, "rev-vdW-DF2_prefactor_over_the_top_at_300_°C_per_s": "3.1e+12", "log10_rate_constant_per_s": {"rev-vdW-DF2": [11.8, 11.9, 12.0], "r²SCAN+rVV10": [9.7, 10.2, 10.6], "optB88-vdW": [12.2, 12.3, 12.3], "RPBE": [12.0, 12.1, 12.1], "range": [2.5, 2.1, 1.7], "range_without_RPBE": [2.5, 2.1, 1.7]}}, "backward": {"rev-vdW-DF2_zero_point_change_to_the_top_eV": -0.02, "rev-vdW-DF2_prefactor_over_the_top_at_300_°C_per_s": "6.0e+12", "log10_rate_constant_per_s": {"rev-vdW-DF2": [2.0, 3.9, 5.3], "r²SCAN+rVV10": [0.7, 2.8, 4.3], "optB88-vdW": [2.7, 4.5, 5.8], "RPBE": [2.4, 4.2, 5.5], "range": [2.0, 1.7, 1.5], "range_without_RPBE": [2.0, 1.7, 1.5]}}, "from_the_gas": {"about": "Of an ideal gas that is trapped at every collision, and then either leaves or takes this step, on 15 sites a nm².", "collisions_per_site_and_s_at_10_Pa": [4800.0, 4400.0, 4000.0], "log10_chance_per_collision": {"rev-vdW-DF2": [0.0, 0.0, 0.0], "r²SCAN+rVV10": [0.0, 0.0, 0.0], "optB88-vdW": [0.0, 0.0, 0.0], "RPBE": [0.0, 0.0, 0.0], "range": [0.0, 0.0, 0.0], "range_without_RPBE": [0.0, 0.0, 0.0]}}}, "in_rev-vdW-DF2": {"apart": {"SiI2*": "I to 1 Nb; Si to 1 Nb and 3 Si", "I*": "I to 1 Nb and 1 Si", "SiI*": "Si to 2 Nb and 2 Si"}, "along_the_path": {"before": {"eV_against_the_top_on_the_structures_mesh": -0.01, "parting_I1–Si2_Å": 2.66, "bonded": "I to 1 Nb; Si to 1 Nb and 1 Si"}, "top": {"eV_against_the_top_on_the_structures_mesh": 0.0, "parting_I1–Si2_Å": 2.88, "bonded": "I to 1 Nb and 1 Si; Si to 1 Nb and 1 Si"}, "after": {"eV_against_the_top_on_the_structures_mesh": -0.94, "parting_I1–Si2_Å": 5.56, "bonded": "I to 1 Nb and 1 Si; Si to 2 Nb and 2 Si"}}, "at_the_top": {"bonds_to_the_slab_Å": {"I1–Si(s)": [2.93], "I1–Nb(s)": [2.96], "Si2–Si(s)": [2.41], "Si2–Nb(s)": [2.51]}, "own_bonds_Å": {"I1–Si2": 2.88, "Si2–I3": 2.48}, "bader_charge_e": -0.37, "bader_charges_e": {"I1": -0.34, "Si2": 0.38, "I3": -0.41}, "work_function_eV": {"clean": 4.98, "with_it": 4.86}, "d_band_centre_of_the_bonded_atoms_when_clean_eV": 0.62, "largest_move_of_a_slab_atom_Å": 0.16, "wavenumbers_cm-1": "33i 19 22 57 59 99 131 175 409", "structure_Å": "I1 0.00 0.00 2.06; Si2 0.02 2.77 1.26; I3 -0.24 4.08 3.35; Nb(s) 1.01 -0.22 -0.71; Si(s) -1.30 -1.47 -0.12; Nb(s) -0.39 2.71 -1.21; Si(s) 2.03 2.18 0.06"}}, "notes": ["No barrier was sought between the gas and its adsorbed state."], "doubts": ["Some of these results are doubtful; see the notes after them."], "notes_on_the_results": {"doubts": ["SiI2* moves distant atoms of the slab by up to 0.8 Å, so its energy may include a change of the face itself.", "SiI* has a pose 0.26 eV lower in rev-vdW-DF2 that counts as broken, though its Si–I distance is only 3.29 Å, so its energy depends on where a bond is taken to end."]}, "run_times": ["a search for a fragment's poses with the learned potential PET-MAD (90 atoms): 507 s on 16 vCPUs (AMD EPYC).", "a search for a step's saddles with the learned potential PET-MAD (90 atoms): 384 s on 16 vCPUs (AMD EPYC).", "rev-vdW-DF2 search for a saddle and its ends in our DFT code, with the learned potential PET-MAD choosing the steps (90 atoms): 537 s on 16 vCPUs (AMD EPYC).", "rev-vdW-DF2 relaxation of a slab in our DFT code (87 atoms): 33 s on 16 vCPUs (AMD EPYC).", "rev-vdW-DF2 single point on a slab in our DFT code, with a search for lower electronic states, 3 runs (87 to 90 atoms): 16 to 196 s each on 16 vCPUs (AMD EPYC).", "r²SCAN+rVV10 single point on a slab in our DFT code, with a search for lower electronic states, 2 runs (87 to 90 atoms): 89 to 364 s each on 16 vCPUs (AMD EPYC, Intel Xeon).", "optB88-vdW single point on a slab in our DFT code, with a search for lower electronic states, 2 runs (87 to 90 atoms): 48 to 145 s each on 16 vCPUs (AMD EPYC, Intel Xeon).", "RPBE single point on a slab in our DFT code, with a search for lower electronic states, 2 runs (87 to 90 atoms): 24 to 76 s each on 16 vCPUs (AMD EPYC, Intel Xeon).", "searches for saddles and their ends with a learned potential, and not DFT (90 atoms): 14 s on one shared H100.", "rev-vdW-DF2 force constants of an adsorbate by finite differences in our DFT code (90 atoms): 207 s on 16 vCPUs (AMD EPYC)."]}